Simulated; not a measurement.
{"formula": "Ho6FeSb2", "space_group": "P-62m", "property": "magnetic ground state among collinear orders", "method": {"name": "r²SCAN+rVV10", "program": "our DFT code", "known_error": "On metals of V to Ni other than oxides and halides in our tests, it told rightly whether a magnet has a net moment or is an antiferromagnet in 82 of 96, made strong magnets' net moments 14% too large on average, and gave moments to 13 of 22 that have no magnetic order. Its competing phases and elements may have used one too. Put on one zero, their energies agreed within 0.13 meV per atom in nine of ten, but about one magnetic run in fifty ended in another state."}, "notes": ["The moments are spins alone, and a site's is that within a sphere whose radius is about 0.4 of its atom's shortest bond.", "A label such as Ho1 counts that element's sites, in the structure's order.", "The values with spin–orbit coupling rest on a further run, with no atom moved and the spins started along c. All the others leave it out. That run, and the one without it on the same k-points, are VASP's in r²SCAN, since our DFT code can't add it with our PAW files that hold 4f electrons in the core. VASP's hold them there too.", "The polarisation is averaged over about 0.1 eV.", "Moments that are too large can reverse the polarisation's sign, as they do in iron.", "Ho is calculated as trivalent, with its 4f electrons held in the core, so their moment and levels are left out. Its PAW file is pslibrary's, regenerated with an added f projector that was set by agreement with VASP.", "r²SCAN puts the magnetic metals Cr, Fe and Co too low in energy beside many of their compounds, so one that has been made can seem unstable, most of all where that element is among its competing phases.", "In our tests, without rVV10, r²SCAN made most magnetic metals' net moments too large, a few by over half. A weak moment can be several times too large, and even a large one may not be real.", "The ground state's values with spin–orbit coupling are our DFT code's without it, plus the changes that VASP finds in r²SCAN, since our DFT code can't add it with our PAW files that hold 4f electrons in the core."], "caution": "Some of these results are doubtful; see the notes after them.", "structure": {"cell": {"a": 8.124, "c": 4.114}, "sites": [["Ho", "3f", 0.4011, 0, 0], ["Ho", "3g", 0.7627, 0, 0.5], ["Fe", "1a", 0, 0, 0], ["Sb", "2d", "1/3", "2/3", 0.5]], "relaxed_in": "r²SCAN+rVV10", "starting_structure": "a measured one from the Crystallography Open Database"}, "values": {"magnetic_order_without_4f_moments": "ferrimagnetic", "kind_of_order_is_decided_in_this_method": false, "net_moment_without_4f_moments_μB_per_formula_unit": 0.12, "magnetisation_without_4f_moments_T": 0.006, "site_moments_without_4f_moments_μB": {"Ho1": -0.12, "Ho2": -0.18, "Fe": 2.57}, "spin_polarisation_at_fermi_level_percent_without_4f_moments": 30, "with_spin_orbit": {"sizes_of_spin_moments_without_4f_moments_μB": {"Ho": 0.12, "Fe": 2.4}, "net_spin_moment_without_4f_moments_μB_per_formula_unit": 0.45}, "without_it_on_the_same_k_points": {"sizes_of_spin_moments_without_4f_moments_μB": {"Ho": 0.15, "Fe": 2.57}, "net_spin_moment_without_4f_moments_μB_per_formula_unit": 0.16}, "list_of_orders": [{"order": "parallel spins on Fe", "energy_meV_per_magnetic_atom": 0}, {"order": "spins opposed in none of the Fe–Fe pairs at 4.11 Å and 1/3 at 8.12 Å", "energy_meV_per_magnetic_atom": 10.3}, {"order": "spins opposed in none of the Fe–Fe pairs at 4.11 Å and 2/3 at 8.12 Å", "energy_meV_per_magnetic_atom": 35}, {"order": "spins opposed in all of the Fe–Fe pairs at 4.11 Å and none at 8.12 Å", "energy_meV_per_magnetic_atom": 98}]}, "ground_state": {"method": "r²SCAN+rVV10", "program": "our DFT code", "energy_above_hull_meV_per_atom": 11}, "notes_on_the_results": {"notes": ["By their coarse meshes of k-points, the list's energies can be several meV off.", "The magnetic order is undecided, since the lowest states are too close to rank with confidence. The values are for one of them. The sites' moments are largely cancelled by an opposed spin that is spread over the other atoms and between them.", "This is the lowest state found from six collinear starts. The list's distances and energies, per Fe, are from rougher runs with fewer k-points, on the structure relaxed from parallel spins. With the two compared states relaxed and with the full k-points, the best other state whose large spins aren't parallel lies 1.3 meV per Fe higher. The best other state turns over less often than the simplest orders do, as with two layers up and two down. Against parallel spins, one of the simplest lies at +30 meV per Fe with the full k-points, and any that had only a rougher run may lie lower. The list leaves out further states, from +107 up.", "Its lanthanide's own metal may have a lower magnetic order or stacking than we have counted, which could raise the energy above the hull slightly."]}}